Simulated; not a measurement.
{"title": "CH₂F₂ breaking the Si–O back bond of (*O)₂SiF₂, on α-quartz SiO₂(0001) with 9.7 geminal silanols per nm²", "sort": "cleavage of a back bond", "process": "chemical etching, by neutral molecules or atoms in a vacuum, with no ions, light or solvent", "equation": "(*O)₂SiF₂ + CH₂F₂(g) → (*O)SiF₃ + *OCH₂F", "notation": "A star marks an atom that is bound to the rest of the solid, a dot a dangling bond, and (g) one molecule or atom in the gas.", "surface": "α-quartz SiO₂(0001) with 9.7 geminal silanols per nm². On the reacting Si atom, F and F took the place of OH and OH.", "molecules": ["CH₂F₂, difluoromethane"], "series": [{"series": "A molecule breaks one of a surface atom's bonds (the proton's relay: none; the surface: α-quartz SiO₂(0001) with 9.7 geminal silanols per nm²; the site: 1; the bond: to *O (a back bond); the atom's end groups: F₂; the atom's bonds to the solid: 2)", "what_changes": "the etchant", "here": "CH₂F₂"}, {"series": "A molecule breaks one of a surface atom's bonds (the etchant: CH₂F₂; the proton's relay: none; the surface: α-quartz SiO₂(0001) with 9.7 geminal silanols per nm²; the site: 1; the atom's end groups at first: F₂; the kind of bond: one to the solid; the earlier steps' gas: HF)", "what_changes": "the number of earlier steps on that atom", "here": "0, (*O)₂SiF₂, bond to *O (a back bond)"}], "method": {"slab": "The slab was cut from the bulk crystal, with five planes of Si. Its lowest layers are held at the bulk's places, and their cut bonds are capped with OH. Its top was annealed with the learned potential PET-MAD-S 1.6, and r²SCAN+rVV10 then chose among several forms. For this record DFT relaxed all but the 56 held atoms of the slab's 145 (Si₃₅H₂₆O₈₂F₂), in a periodic cell of 12.88 by 12.88 Å at 120° (1.44 nm²) that is 27.5 Å high. The cell's sides and the held atoms' places were set beforehand, with our DFT code, another plane-wave PAW code.", "dft": "Plane-wave PAW DFT in VASP 6.6.1, with a cutoff of 500 eV, the Γ point alone, Gaussian smearing of 0.01 eV and a dipole correction. Each gas is one molecule in a box, at the same cutoff. The PAW datasets are VASP's C_GW_new, F_GW_new, H_GW, O_GW_new and Si, whose projectors are applied in real space on slabs. Structures were converged on r²SCAN+rVV10's own forces, to 0.03 eV/Å unless a doubt says otherwise, by our optimiser, in which a learned potential only chooses the next point. Each energy is then a single point from a fresh start, with its total moment held at a whole number. Where a closed shell on a slab had orbitals that polarise easily, or a narrow gap, a start with opposed moments was tried too, and a triplet if that won, if the gap was narrow or, in r²SCAN+rVV10, if one atom had filled and empty levels close together. A molecule with a small gap was tried at other total moments. Other methods began from r²SCAN+rVV10's moments, and on a slab kept an open shell's total. The lowest state is given, and that search can miss a lower one. The values in HSE06-D3(BJ), rev-vdW-DF2 and RPBE are such single points on r²SCAN+rVV10's structures, and not those methods' own minima or saddles. RPBE has no dispersion term, so can put a state that dispersion binds, as it does a large adsorbed molecule, far too high. Short launches in RPBE start each run, seed its spins, and print the charges of r²SCAN+rVV10's orbitals, which they then hold still. Their energies and forces, of which VASP can warn, aren't used. HSE06's exact exchange is on VASP's coarser grid (PRECFOCK = Fast), which by an estimate puts about 1% of such cases off by 0.02 to 0.05 eV, or over 10% of a small value.", "search": "Paths were searched with the potential PET-MAD (PET-MAD-S 1.6, learned from r²SCAN without spin), with D3(BJ) added. From 2 choices of reacting atoms it relaxed 179 poses with the bonds half made, tried to climb from 26 of them to saddles, and drove the bonds from 16 other starts, and found 5 paths, repeats included. 2 of the lowest paths were then tried in DFT. The record gives one that runs downhill from the gas if there is one, and otherwise the lowest, preferring those without side reactions. Each saddle has a negative curvature in DFT, and was followed down on both sides. A lower path, or another reaction altogether, may exist. Any barrier between the gas and the path's start wasn't searched for in DFT. Beside those counts, a second search from 40 new starts, with another learned potential, offered DFT no further path. The lowest product was also sought by a second search, from new starts.", "clusters": "A value “on a cluster” is the slab's in HSE06-D3(BJ), plus the named method's less HSE06-D3(BJ)'s on CH6F4O2Si2, which is cut from each structure around the reacting atoms, with H on its 4 cut bonds. A gas is its own cluster. Those runs are PySCF's, all-electron and scalar-relativistic (X2C), with density fitting and no counterpoise correction. The functionals are in x2c-TZVPPall with added diffuse functions, and the VV10 and rVV10 terms are evaluated on densities that were converged without them. CCSD(T) is on restricted Hartree–Fock orbitals in x2c-TZVPPall, with a frozen core, and without the empty natural orbitals that MP2 and HSE06 hardly fill. MP2 adds those orbitals and the step to x2c-QZVPPall with diffuse functions, without extrapolating. Whatever the cluster leaves out, such as most of a molecule's binding by dispersion, stays the hybrid's. As a test of the cut, the change from r²SCAN+rVV10 to HSE06-D3(BJ) in the barrier differs by 0.03 eV between cluster and slab, or 1% of that value. In six steps of deposition, ωB97M-V's values on a cluster lay a mean 0.07 eV (6%) from its values on the whole slab in our DFT code, mostly binding more, and 0.19 eV (25%) for one adsorption.", "zero_point_terms": "They are harmonic, from the vibrations of 11 atoms at and around the reacting bonds, with all the others held. DFT's are from central differences of 0.03 Å, which soften the turning of an X–H, so that a free H₂'s or HF's reads up to about 200i cm⁻¹. "}, "known_errors": ["Where 17 saddles from the same search were set against experiments, mostly for small molecules on silicon and metals, r²SCAN+rVV10's energy from the gas was off by 0.38 eV on average (70% of their mean size), and too low in 16. Against seven measured activation energies of eliminations from silanes, halodisilanes and germanes in the gas, r²SCAN+rVV10 with zero-point terms was off by 0.18 eV on average (8%), and missed our mark on the changes between like reactions (0.28 eV off, or about 100% of their mean size). On those molecules ωB97M-V (7%) and CCSD(T) (5%) met our marks. The highest step of one atom's removal didn't predict the measured activation energies of eight whole etches of Si and SiO₂, and missed our mark. Three of those, all by halogens or their atoms, had a stage for which no path to a stable product was found, and the other five were off by 0.8 eV on average (about 80%). These checks, and any counts of repeated searches, are from calculations in our DFT code, another code. The quickest 26 of 28 steps that were searched afresh in both codes had the same sort of outcome, though in one a search found only a part of the path. Their r²SCAN+rVV10 barriers and other energies differed by a mean 0.018 eV (under 2%), and by at most 0.05 eV but for two reaction energies (0.13 and 0.28 eV), whose searches probably found different products. The other 2 weren't compared.", "In a random 44 steps with a whole barrier, a harder search from another seed moved that by a mean 0.04 eV (3%), and lowered no highest saddle by over 0.05 eV, but in two it found only a barrier 0.3 or 0.5 eV (5 or 48%) higher. Of eight with a partial or stray path, it lowered one by 1.05 eV (75% of those barriers' mean). Of 11 with no barrier, it gave a saddle in one. ", "Energies are electronic ones, extrapolated to no smearing, with no zero-point, thermal or entropy terms and no spin–orbit coupling. They hold for this slab and coverage, and the slab's size wasn't varied for this case."], "doubts": ["Some of these results are doubtful; see the notes after them."], "reacting_bonds": {"mechanism_searched": "The reacting Si atom gains F, and the O atom from which it parts gains CH₂F.", "site_and_mechanism": "directly", "bonds_to_form": ["Si85–F149", "O78–C146"], "bonds_to_break": ["F149–C146", "Si85–O78"]}, "outcome": "One saddle was found on the path.", "values": [{"quantity": "barrier", "definition": "The energy of the saddle less that of the adsorbed complex. The path itself starts 0.10 eV above the latter, and no barrier between those two was calculated.", "eV": {"r²SCAN+rVV10": 3.0, "CCSD(T) on a cluster": 3.38, "HSE06-D3(BJ)": 3.37, "rev-vdW-DF2": 2.99, "RPBE": 3.77, "ωB97M-V on a cluster": 3.25}, "agreement": "The slab's 3 methods with dispersion span 0.38 eV, or 13% of r²SCAN+rVV10's value.", "zero_point_term_to_add_eV": {"r²SCAN+rVV10": -0.04}}, {"quantity": "saddle's energy from the gas", "definition": "The energy of the saddle less that of the reactants apart. It's negative where the saddle lies below the gas's level.", "eV": {"r²SCAN+rVV10": 2.61, "CCSD(T) on a cluster": 3.06, "HSE06-D3(BJ)": 3.05, "rev-vdW-DF2": 2.66, "RPBE": 3.76, "ωB97M-V on a cluster": 2.93}, "agreement": "The slab's 3 methods with dispersion agree on the sign, and span 0.44 eV, or 17% of r²SCAN+rVV10's value. RPBE, without dispersion, has the same sign as r²SCAN+rVV10.", "zero_point_term_to_add_eV": {"r²SCAN+rVV10": -0.01}}, {"quantity": "reverse barrier", "definition": "The energy of the saddle less that of the path's end.", "eV": {"r²SCAN+rVV10": 1.41, "CCSD(T) on a cluster": 1.57, "HSE06-D3(BJ)": 1.49, "rev-vdW-DF2": 1.2, "RPBE": 1.08, "ωB97M-V on a cluster": 1.47}, "agreement": "The slab's 3 methods with dispersion span 0.29 eV, or 21% of r²SCAN+rVV10's value.", "zero_point_term_to_add_eV": {"r²SCAN+rVV10": -0.09}}, {"quantity": "adsorption energy", "definition": "The energy of the adsorbed complex less that of the reactants apart. It's negative where the gas binds, before it reacts. Only places near the reacting sites were searched.", "eV": {"r²SCAN+rVV10": -0.39, "CCSD(T) on a cluster": -0.33, "HSE06-D3(BJ)": -0.32, "rev-vdW-DF2": -0.33, "RPBE": -0.01, "ωB97M-V on a cluster": -0.33}, "agreement": "The slab's 3 methods with dispersion agree on the sign, and span 0.07 eV, or 18% of r²SCAN+rVV10's value.", "zero_point_term_to_add_eV": {"r²SCAN+rVV10": 0.03}}, {"quantity": "reaction energy", "definition": "The energy of the path's end less that of the reactants apart. It's negative where the step releases energy. The product is the minimum in which this path ends, and may not be the lowest.", "eV": {"r²SCAN+rVV10": 1.2, "CCSD(T) on a cluster": 1.48, "HSE06-D3(BJ)": 1.56, "rev-vdW-DF2": 1.47, "RPBE": 2.68, "ωB97M-V on a cluster": 1.46}, "agreement": "The slab's 3 methods with dispersion agree on the sign, and span 0.36 eV, or 30% of r²SCAN+rVV10's value. RPBE, without dispersion, has the same sign as r²SCAN+rVV10.", "zero_point_term_to_add_eV": {"r²SCAN+rVV10": 0.08}}, {"quantity": "reaction energy to the lowest product found", "definition": "The same equation's energy, to the lowest product of a separate search over sites and conformers, which a learned potential proposed and DFT relaxed. No path to that product was calculated. This case's series take this value. Its route or site: directly. In the lowest product F150 bridges Si85 and C146, which the equation doesn't show.", "eV": {"r²SCAN+rVV10": 0.34, "HSE06-D3(BJ)": 0.67, "rev-vdW-DF2": 0.55, "RPBE": 1.58}, "agreement": "The slab's 3 methods with dispersion agree on the sign, and span 0.33 eV, or 97% of r²SCAN+rVV10's value. RPBE, without dispersion, has the same sign as r²SCAN+rVV10."}], "rate_constants": {"about": "log₁₀ of rates in s⁻¹ over one saddle at one site, by harmonic transition-state theory. Each takes its method's energies, and r²SCAN+rVV10's quantum vibrations of the atoms that the zero-point terms cover, with those under 50 cm⁻¹ raised to that. The spread is that of the methods with dispersion. It isn't the whole error, since tunnelling, other paths, anharmonic motion and the other atoms' entropy are left out. None is given where a barrier is too low for the theory, or from a molecule that the method binds by under 3kT. They haven't been checked against measurements, and aren't rates of growth or etching.", "tables": [{"of": "From the gas over the saddle. It's for a free site and an ideal gas at 1 Torr, and holds while adsorbed molecules mostly desorb again. None is given where they would mostly fill the site.", "rates": [{"celsius": 25, "log10_per_second": {"r²SCAN+rVV10": -43.8, "CCSD(T) on a cluster": -51.3, "HSE06-D3(BJ)": -51.2, "rev-vdW-DF2": -44.7, "RPBE": -63.2, "ωB97M-V on a cluster": -49.1}, "spread_in_decades": 7.5}, {"celsius": 250, "log10_per_second": {"r²SCAN+rVV10": -24.7, "CCSD(T) on a cluster": -29.0, "HSE06-D3(BJ)": -28.9, "rev-vdW-DF2": -25.2, "RPBE": -35.7, "ωB97M-V on a cluster": -27.7}, "spread_in_decades": 4.3}, {"celsius": 600, "log10_per_second": {"r²SCAN+rVV10": -14.3, "CCSD(T) on a cluster": -16.9, "HSE06-D3(BJ)": -16.8, "rev-vdW-DF2": -14.6, "RPBE": -20.9, "ωB97M-V on a cluster": -16.1}, "spread_in_decades": 2.6}]}, {"of": "From the adsorbed complex over the saddle. The molecule can desorb instead, so this doesn't rank gases by how readily they react.", "rates": [{"celsius": 25, "log10_per_second": {"r²SCAN+rVV10": -39.3, "CCSD(T) on a cluster": -45.7, "HSE06-D3(BJ)": -45.5, "rev-vdW-DF2": -39.1, "RPBE": null, "ωB97M-V on a cluster": -43.5}, "spread_in_decades": 6.6}, {"celsius": 250, "log10_per_second": {"r²SCAN+rVV10": -17.9, "CCSD(T) on a cluster": -21.5, "HSE06-D3(BJ)": -21.4, "rev-vdW-DF2": -17.8, "RPBE": null, "ωB97M-V on a cluster": -20.3}, "spread_in_decades": 3.7}, {"celsius": 600, "log10_per_second": {"r²SCAN+rVV10": -6.4, "CCSD(T) on a cluster": -8.6, "HSE06-D3(BJ)": -8.5, "rev-vdW-DF2": -6.3, "RPBE": null, "ωB97M-V on a cluster": -7.9}, "spread_in_decades": 2.3}]}, {"of": "Backwards from the path's end over the saddle.", "rates": [{"celsius": 25, "log10_per_second": {"r²SCAN+rVV10": -9.5, "CCSD(T) on a cluster": -12.2, "HSE06-D3(BJ)": -10.8, "rev-vdW-DF2": -5.8, "RPBE": -3.8, "ωB97M-V on a cluster": -10.4}, "spread_in_decades": 6.4}, {"celsius": 250, "log10_per_second": {"r²SCAN+rVV10": 0.3, "CCSD(T) on a cluster": -1.2, "HSE06-D3(BJ)": -0.4, "rev-vdW-DF2": 2.4, "RPBE": 3.6, "ωB97M-V on a cluster": -0.2}, "spread_in_decades": 3.6}, {"celsius": 600, "log10_per_second": {"r²SCAN+rVV10": 5.7, "CCSD(T) on a cluster": 4.7, "HSE06-D3(BJ)": 5.2, "rev-vdW-DF2": 6.9, "RPBE": 7.6, "ωB97M-V on a cluster": 5.3}, "spread_in_decades": 2.2}]}]}, "states": {"about": "All of these are r²SCAN+rVV10's, unless a key names another method. An atom's number is its place in the cell, and a bonded neighbour is any atom within about 1.3 times the sum of the covalent radii, which at a saddle can be a mere contact. Energies count from the surface before the step, with any arriving gas far away. An imaginary wavenumber is from DFT's curvature along a direction that the optimiser's model gave, so its size is roughly a lower limit. Stiff vibrations are the harmonic ones above 1300 cm⁻¹, of the atoms around the reacting bonds alone. A slab's gap and edges are those of the whole thin slab at its k-points, surface states and underside included, so they aren't the material's own. Where a molecule has no bound empty level, its LUMO is a state of its box. The dipole is the whole cell's, and is positive where its positive end is on top. Bader's charges are from VASP's smooth valence density, in basins that critic2 found, and in tests lay up to 0.23 e from those of our DFT code (about 6% of Si's, and 10% of H's). ", "in_order": [{"state": "the surface before the step", "is": "a minimum", "lengths_Å": {"Si85–O78": 1.6}, "bonded_neighbours_Å": {"O78": "Si85 1.60, Si66 1.63", "Si85": "F145 1.58, F144 1.58, O77 1.59, O78 1.60"}, "bader_charges_e": {"O78": -1.63, "Si85": 3.27}, "gap_eV": {"r²SCAN+rVV10": 6.22, "HSE06-D3(BJ)": 7.41}, "band_edges_from_the_vacuum_eV": {"r²SCAN+rVV10": {"highest_filled": -8.17, "lowest_empty": -1.95}, "HSE06-D3(BJ)": {"highest_filled": -9.1, "lowest_empty": -1.69}}, "dipole_e_Å": -0.09, "angles_deg": {"Si85–O78–Si66": 138}}, {"state": "the arriving gas", "is": "a molecule of CH₂F₂", "lengths_Å": {"F149–C146": 1.36}, "stiff_vibrations_per_cm": [1437, 1518, 3028, 3103], "bonded_neighbours_Å": {"F149": "C146 1.36"}, "bader_charges_e": {"C146": 1.16, "F149": -0.67}, "homo_lumo_gap_eV": {"r²SCAN+rVV10": 8.4, "HSE06-D3(BJ)": 9.16}}, {"state": "the adsorbed complex", "is": "a minimum off the path, the lowest that was found with the gas whole, which may lie at another site", "energy_eV": -0.39, "lengths_Å": {"F149–C146": 1.38, "F149–H138": 1.98, "H147–F144": 2.5}, "stiff_vibrations_per_cm": [1431, 1512, 3067, 3158], "bonded_neighbours_Å": {"H138": "O132 0.97", "F144": "Si85 1.58", "H147": "C146 1.09", "F149": "C146 1.38"}, "bader_charges_e": {"H138": 0.7, "F144": -0.84, "C146": 1.1, "H147": 0.14, "F149": -0.68, "sum over the atoms from the gas": 0.0}, "gap_eV": {"r²SCAN+rVV10": 6.25, "HSE06-D3(BJ)": 7.44}, "dipole_e_Å": -0.09}, {"state": "the path's start", "is": "a minimum", "energy_eV": -0.29, "lengths_Å": {"Si85–F149": 3.11, "O78–C146": 3.87, "F149–C146": 1.38, "Si85–O78": 1.6}}, {"state": "the saddle", "is": "a saddle", "energy_eV": 2.61, "lengths_Å": {"Si85–F149": 1.73, "O78–C146": 2.25, "F149–C146": 2.51, "Si85–O78": 1.71}, "angles_deg": {"C146–F149–Si85": 88, "O78–Si85–F149": 84, "F149–C146–O78": 58, "Si85–O78–C146": 98}, "stiff_vibrations_per_cm": [1375, 1465, 3130, 3323], "bonded_neighbours_Å": {"O78": "Si66 1.65, Si85 1.71", "C146": "H147 1.08, H148 1.08, F150 1.26", "F149": "Si85 1.73"}, "bader_charges_e": {"O78": -1.51, "Si85": 3.29, "C146": 0.75, "F149": -0.83, "sum over the atoms from the gas": -0.12}, "gap_eV": {"r²SCAN+rVV10": 2.63, "HSE06-D3(BJ)": 3.98}, "dipole_e_Å": 0.06}, {"state": "the path's end", "is": "a minimum", "energy_eV": 1.2, "lengths_Å": {"Si85–F149": 1.59, "O78–C146": 1.37, "F149–C146": 2.62, "Si85–O78": 3.07}, "stiff_vibrations_per_cm": [1426, 1533, 3082, 3178], "bonded_neighbours_Å": {"O78": "C146 1.37, Si66 1.64", "C146": "H147 1.09, H148 1.09, O78 1.37, F150 1.42", "F149": "Si85 1.59"}, "bader_charges_e": {"O78": -1.4, "Si85": 3.28, "C146": 1.04, "F149": -0.84, "sum over the atoms from the gas": -0.26}, "gap_eV": {"r²SCAN+rVV10": 6.26, "HSE06-D3(BJ)": 7.45}, "dipole_e_Å": -0.21}]}, "structures": {"about": "Positions in Å of the reacting groups and the atoms that hold them, with the vacuum along +z. The minima and saddles are r²SCAN+rVV10's. The slab is periodic in its plane, so two bonded atoms may be printed a cell apart."}, "notes_on_the_results": {"doubts": ["Another proposed path, which might be lower, came to nothing in DFT. It reacted in another way first."]}, "run_times": ["search for the lowest product with the learned potential PET-MAD and D3(BJ) (150 atoms): 1,158 s on 16 vCPUs (AMD EPYC).", "search for the step's paths with the learned potential PET-MAD and D3(BJ) (150 atoms): 5,649 s on 16 vCPUs (Intel Xeon).", "starts for a second search with the learned potential PET-MAD and D3(BJ) (150 atoms): 435 s on 8 vCPUs (Intel Xeon).", "searches for saddles and their ends with a learned potential, and not DFT (150 atoms): 144 s on one shared H100.", "first guesses at the step's saddles with the learned potential PET-MAD and D3(BJ) (150 atoms): 815 s on 16 vCPUs (AMD EPYC).", "relaxations with a learned potential, and not DFT (150 atoms): 101 s on one shared H100.", "checks of the proposed structures with the learned potential PET-MAD and D3(BJ) (150 atoms): 35 s on 8 vCPUs (AMD EPYC).", "single points of a molecule or a capped cluster in HSE06-D3(BJ), ωB97M-V, r²SCAN+rVV10, in a triple-zeta basis, in PySCF, 5 runs (5 to 15 atoms): 31 to 150 s each on 8 vCPUs (AMD EPYC, Intel Xeon).", "CCSD(T) of a molecule or a capped cluster in a triple-zeta basis, with MP2 in a quadruple-zeta one, in PySCF, 2 runs (5 to 10 atoms): 20 to 137 s each on 8 vCPUs (AMD EPYC, Intel Xeon).", "CCSD(T) of a molecule or a capped cluster in a triple-zeta basis, with MP2 in a quadruple-zeta one, in PySCF, 3 runs (15 atoms): 529 to 643 s each on 16 vCPUs (AMD EPYC, Intel Xeon)."]}